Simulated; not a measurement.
{"formula": "Ba2RhAgGa", "space_group": "P4/nmm", "property": "Bader charges", "method": {"name": "r²SCAN, with Bader's analysis of the density", "program": "our DFT code", "known_error": "In our tests on over 100 crystals, our DFT code's and VASP's mean charges of an element differed by 0.01 e in the median, and by about 0.3 e at most, in perchlorates, where our DFT code's match a calculation with all the electrons."}, "notes": ["Sites are numbered by element in the order of the structure's list, and are given only where an element's atoms differ by 0.05 e or more.", "A Bader charge is not an oxidation state: in a salt it's usually smaller, and in an alloy it also counts how the atoms share the space.", "Our own script averages the atoms' charges, and gives any maximum of the density on a bond between two like atoms of a non-metal or metalloid to those atoms.", "Electrons between the atoms, as in an electride, count as an atom's unless the density has a maximum there."], "values": {"mean_charges_e": {"Ba": 1.16, "Rh": -0.81, "Ag": -1.26, "Ga": -0.25}, "charges_of_unlike_sites_e": {"Ba1": 1.21, "Ba2": 1.11}, "mean_basin_volumes_Å3": {"Ba": 33.3, "Rh": 22.4, "Ag": 45.0, "Ga": 28.2}}, "structure": {"origin_choice": 2, "cell": {"a": 4.574, "c": 15.492}, "sites": [["Ba", "2c", 0.25, 0.25, 0.1584], ["Ba", "2c", 0.25, 0.25, 0.6083], ["Rh", "2a", 0.75, 0.25, 0], ["Ag", "2c", 0.25, 0.25, 0.3871], ["Ga", "2c", 0.25, 0.25, 0.9306]], "relaxed_in": "r²SCAN", "starting_structure": "a calculated one from the Alexandria database"}, "ground_state": {"method": "r²SCAN", "program": "our DFT code", "energy_above_hull_meV_per_atom": 76, "magnetic_order": "none"}, "run_times": {"this_property": ["Our DFT code, r²SCAN single point with Bader charges (10 atoms, 288 k-points): 35 s on 4 vCPUs (AMD EPYC)."]}}